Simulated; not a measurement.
{"formula": "La5CoSn", "space_group": "P4/mmm", "property": "magnetic moments under pressure", "method": {"name": "r²SCAN, from cells of slightly less and more volume with the shape and atoms relaxed, at 0 K", "program": "dft", "known_error": "In our tests of r²SCAN on three strongly magnetic metals, the net moment's fall with pressure was within 12% of the measured one in two of them, but three times too small in YFe₂, and in 29 crystals whose d ln m/d ln V was 1 or more, another meta-GGA found no magnetic order in half, and typically differed by a factor of two in the rest."}, "notes": ["The values leave out spin–orbit coupling.", "The remaining notes are on the crystal's structure and ground state.", "r²SCAN puts the magnetic metals Cr, Fe and Co too low in energy beside many of their compounds, so one that has been made can seem unstable, most of all where that element is among its competing phases.", "r²SCAN can give a metal moments that are too large, or that the real one lacks, and can choose the wrong order."], "caution": "Some of these results are doubtful; see the notes after them.", "structure": {"cell": {"a": 5.043, "c": 8.304}, "sites": [["La", "1a", 0, 0, 0], ["La", "4i", 0, 0.5, 0.3025], ["Co", "1b", 0, 0, 0.5], ["Sn", "1c", 0.5, 0.5, 0]], "relaxed_in": "r²SCAN", "starting_structure": "a calculated one from the Alexandria database"}, "values": {"log_moment_slope_with_log_volume": 2.2, "hydrostatic_bulk_modulus_GPa": 40.4}, "ground_state": {"method": "r²SCAN", "program": "dft", "energy_above_hull_meV_per_atom": 74, "magnetic_order": "ferromagnetic", "kind_of_order_is_decided_in_this_method": false}, "notes_on_the_results": {"notes": ["With 2% less and more volume (steps of 0.02 in ln V), and the shape and atoms relaxed, in the same magnetic order, the pressure changes by +0.84 and −0.78 GPa, which is a bulk modulus of 40.4 GPa. Each 1% of volume changes a by 0.31% and c by 0.38%.", "The integral of the spin density's size, which is 0.49 μB per atom, changes by −4.54% when squeezed and by +4.28% when stretched, so d ln m/d ln V is 2.20. The net moment changes by −0.036 and +0.029 μB per formula unit.", "Its elastic constants didn't settle whether the structure is mechanically stable, and these results are for it with its symmetry kept.", "The remaining notes are on the crystal's structure and ground state.", "The magnetic order is undecided, since the lowest states are too close to rank with confidence."]}, "run_times": {"this_property": ["r²SCAN relaxation in a fixed cell, 5 runs (7 atoms, 392 k-points, spin-polarised): from 24 s (1 step) to 36 s (3 steps) on 16 vCPUs (Intel Xeon), summing to 2.6 min."]}}